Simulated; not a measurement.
{"material": "amorphous SiO₂/largely crystalline HfO₂ with an oxide layer of 50% Ge and 50% Rb, at 3.6×10¹⁴ cations/cm²", "family": "thinner and thicker dipole layers between amorphous silica and largely crystalline hafnia", "design": {"dopant": "Rb", "codopant": "Ge", "share": 50, "cations": 4}, "added_cations_1e14_per_cm2": {"Ge": 1.81, "Rb": 1.81}, "method": "Learned potentials made this structure. NEP89 quenched the two films, and PET-MAD relaxed them, and then, with every mass set to 25 u, melted the middle of the stack at 5000 K, held it at 3200 K for 4.5 ps, cooled it to 1400 K in 9 ps and then to 100 K, and relaxed it. r²SCAN at 500 eV (PAW, Γ point, dipole correction) then relaxed it for up to 12 steps, towards 0.12 eV/Å. Atoms tagged 0 stayed where the potentials put them, and those tagged 2 moved as one body. The undoped stacks' and crystalline oxides' values were calculated beforehand in the DFT code, with the same PAW files. A threshold shift is the vacuum step of a blank, which is the same stack with a layer of HfO₂, less this stack's. The blank's layer has as many cations as this one. What HSE06 adds to the blank is taken from a blank with eight. No cell was tested for whether bonds still join the silica to the hafnia.", "check_against_measurements": "At this dose the method failed its check. With La, Al and Y, mean shifts from the blank were 0.165 V off, where predicting no shift gives 0.166, though the three came out in the measured order. From the stack with no layer, which wasn't the check's zero, they were 0.05 V off. The measured values were interpolated or scaled from other doses, and the other elements and quantities are unchecked at this one. No measured shift was compared for Ge. No measured shift was compared for Rb.", "limits": "There is no silicon channel, gate metal or fixed charge, and the layer was put at the interface by hand. The potentials have no explicit long-range electrostatics. PET-MAD's energies favour large dipoles more than r²SCAN's do, so it probably exaggerates differences between layers. The slab's free faces can set its gap. The melt's height is fixed by an assumed volume for each oxide, which the added thickness mostly repeats.", "note": "This is one small glass. Its step scatters from glass to glass by 0.6 to 1.2 V, depending on the layer, so only the mean of many is a prediction. A state's shares are as the DFT code divides it among the atoms, and another division would give other shares.", "zero_of_the_shifts": "The blank only adds HfO₂ to HfO₂, which should shift nothing, yet its vacuum step lies 0.21 ± 0.05 V from that of the stack with no layer, for an unknown cause. So the zero of these shifts is unsure by about that much, and those from the blank were mostly more negative than the measured ones.", "threshold_shift_of_all_cells_V": {"mean": -0.811, "standard_error": 0.086, "cells": 125, "mean_from_the_stack_with_no_layer": -0.596}, "r2SCAN": {"vacuum_step_hafnia_less_silica_eV": -1.475, "slab_gap_eV": 3.095, "highest_filled_state_shares": {"Si": 0.06, "O": 0.92, "Hf": 0.0, "Ge": 0.0, "Rb": 0.02}, "lowest_empty_state_shares": {"Si": 0.0, "O": 0.39, "Hf": 0.61, "Ge": 0.0, "Rb": 0.0}, "threshold_shift_V": -0.218, "largest_force_left_eV_per_angstrom": 0.079, "dopants": {"Ge": {"effective_coordination_number": 3.97, "oxygen_bond_angstrom": 1.751, "share_of_its_oxygens_on_Si": 0.25, "share_of_its_oxygens_on_Hf": 0.75}, "Rb": {"effective_coordination_number": 6.66, "oxygen_bond_angstrom": 2.972, "share_of_its_oxygens_on_Si": 0.79, "share_of_its_oxygens_on_Hf": 0.36}}, "Si_O_Si_bridges": 41, "oxygens_on_one_Si": 14, "O_O_bonds": 0}, "structure_from_the_learned_potentials": {"cell_angstrom": [10.5, 10.5, 28.0], "elements": "Si Si O O O Si O Si Si O O Si O O Si O O O O O O Si O O Si Si Si Si O O O Si O O O O Si O Si O O O O O Si O O O Si O O Si O Si O O Si O O O Si O Si O O O O O Si O Si O Hf O Hf O O O O O O O O O Hf Hf Hf Hf O O O O O O O Hf Hf Hf O O O O O Hf Hf O O O O Hf O Hf O O O Hf O Hf Hf O Hf O O Hf O O O O Hf Hf Hf O Hf O O O O O Hf O Hf O O O O O O Ge O Ge O Rb Rb", "tags": "110100111011100001001011010000100110001000000011011111000101111100111011111111111121212121222112112221222221222212122122121212212121112121111222111111111", "positions_angstrom": [[9.441, 6.342, 11.918], [5.759, 7.568, 9.538], [6.332, 1.3, 5.211], [5.62, 2.716, 13.181], [5.314, 8.679, 8.418], [4.929, 1.329, 6.065], [4.817, 2.32, 10.735], [7.762, 4.085, 10.552], [10.261, 10.248, 11.721], [9.841, 3.925, 6.938], [6.225, 4.528, 11.005], [10.011, 0.129, 14.904], [1.029, 3.547, 11.486], [1.359, 10.039, 5.458], [8.41, 9.022, 7.405], [3.289, 8.158, 5.638], [5.456, 6.79, 6.434], [8.862, 4.899, 11.399], [3.045, 9.826, 7.65], [9.927, 9.384, 6.976], [4.494, 6.688, 10.039], [8.284, 3.799, 7.4], [2.365, 1.649, 10.192], [10.347, 10.27, 13.381], [10.483, 0.13, 6.103], [2.538, 7.267, 17.879], [7.74, 1.018, 5.985], [6.879, 6.454, 7.129], [4.402, 2.863, 6.145], [0.426, 1.409, 6.973], [10.381, 1.321, 11.145], [3.821, 6.833, 6.417], [3.861, 0.31, 5.374], [7.528, 2.585, 11.252], [5.968, 1.614, 15.566], [8.003, 7.577, 6.8], [0.567, 2.962, 7.364], [3.082, 6.84, 7.895], [0.921, 2.312, 10.417], [7.867, 2.301, 6.972], [8.279, 9.181, 8.997], [9.19, 0.723, 5.232], [6.716, 6.516, 8.748], [3.444, 5.372, 5.79], [4.472, 10.071, 8.424], [1.948, 3.514, 6.79], [0.527, 1.32, 15.301], [4.282, 10.379, 9.963], [2.856, 9.693, 6.02], [0.548, 6.09, 12.036], [8.87, 6.85, 13.356], [3.47, 5.821, 9.104], [6.585, 8.268, 10.741], [6.938, 0.187, 15.392], [8.104, 3.951, 8.991], [0.556, 2.949, 8.982], [3.469, 4.04, 6.74], [0.834, 9.302, 11.135], [7.447, 10.14, 6.767], [8.429, 0.624, 14.936], [5.964, 3.009, 11.612], [3.634, 0.557, 12.291], [1.681, 5.018, 11.582], [2.807, 4.999, 12.753], [3.98, 4.497, 8.245], [5.157, 0.792, 7.598], [2.301, 5.417, 10.143], [8.652, 9.892, 11.48], [3.733, 1.121, 10.803], [7.414, 4.981, 6.704], [8.16, 8.704, 10.531], [9.057, 7.378, 10.768], [7.42, 6.89, 18.126], [0.983, 7.286, 17.313], [7.686, 10.339, 18.834], [5.731, 0.271, 19.16], [9.686, 0.323, 18.772], [8.908, 8.417, 18.716], [7.014, 3.803, 16.641], [6.066, 5.444, 18.54], [5.757, 3.062, 19.18], [8.896, 5.461, 18.119], [2.386, 9.594, 22.78], [6.059, 8.291, 19.028], [2.384, 2.91, 21.255], [2.331, 1.495, 16.165], [5.884, 8.158, 21.261], [0.161, 9.254, 17.88], [4.134, 6.755, 20.775], [9.628, 5.184, 15.446], [9.386, 9.59, 22.785], [7.634, 9.277, 20.968], [2.384, 1.534, 22.727], [7.568, 1.71, 18.001], [1.416, 0.414, 17.709], [4.136, 0.244, 22.352], [4.515, 0.933, 13.968], [7.667, 3.799, 18.484], [2.385, 6.784, 22.73], [0.634, 9.277, 20.965], [0.637, 6.756, 20.774], [2.716, 5.701, 18.224], [0.634, 4.027, 20.962], [5.884, 2.91, 21.255], [7.636, 0.243, 22.353], [2.382, 4.342, 22.782], [7.633, 6.757, 20.774], [4.202, 3.178, 17.095], [4.133, 1.506, 20.771], [7.635, 5.494, 22.354], [0.637, 1.505, 20.769], [9.385, 2.909, 21.255], [9.445, 3.039, 19.181], [5.886, 4.338, 22.784], [3.941, 0.446, 17.397], [4.134, 5.494, 22.356], [7.636, 1.505, 20.77], [5.908, 3.788, 15.048], [0.635, 5.493, 22.353], [9.385, 6.78, 22.728], [0.59, 1.996, 18.725], [4.135, 4.028, 20.967], [2.46, 2.972, 19.189], [9.385, 8.159, 21.259], [2.39, 8.445, 19.085], [4.138, 9.28, 20.964], [9.385, 1.529, 22.724], [3.071, 0.146, 14.984], [2.386, 8.16, 21.258], [4.329, 9.36, 18.572], [0.636, 0.244, 22.351], [7.261, 4.817, 14.094], [4.101, 4.321, 18.711], [10.126, 9.448, 16.025], [5.884, 9.588, 22.789], [1.779, 5.21, 15.433], [9.385, 4.34, 22.782], [0.853, 3.237, 17.132], [5.544, 1.671, 17.662], [3.228, 2.742, 14.628], [0.414, 5.172, 16.874], [5.886, 1.528, 22.722], [7.635, 4.028, 20.965], [5.882, 6.779, 22.73], [6.003, 10.083, 14.22], [7.535, 6.984, 16.12], [3.811, 7.949, 17.17], [3.003, 4.526, 14.448], [6.914, 9.998, 16.858], [8.255, 6.061, 14.821], [4.534, 5.172, 14.926], [2.578, 8.319, 12.828], [9.484, 2.967, 13.474]]}, "structure_after_r2SCAN": {"cell_angstrom": [10.5, 10.5, 28.0], "elements": "Si Si O O O Si O Si Si O O Si O O Si O O O O O O Si O O Si Si Si Si O O O Si O O O O Si O Si O O O O O Si O O O Si O O Si O Si O O Si O O O Si O Si O O O O O Si O Si O Hf O Hf O O O O O O O O O Hf Hf Hf Hf O O O O O O O Hf Hf Hf O O O O O Hf Hf O O O O Hf O Hf O O O Hf O Hf Hf O Hf O O Hf O O O O Hf Hf Hf O Hf O O O O O Hf O Hf O O O O O O Ge O Ge O Rb Rb", "tags": "110100111011100001001011010000100110001000000011011111000101111100111011111111111121212121222112112221222221222212122122121212212121112121111222111111111", "positions_angstrom": [[9.461, 6.386, 11.872], [5.767, 7.572, 9.541], [6.332, 1.3, 5.211], [5.612, 2.844, 13.172], [5.314, 8.679, 8.418], [4.929, 1.329, 6.065], [4.825, 2.349, 10.731], [7.763, 4.118, 10.544], [10.284, 10.273, 11.776], [9.841, 3.925, 6.938], [6.224, 4.577, 10.967], [10.074, 0.316, 14.954], [1.052, 3.556, 11.477], [1.359, 10.039, 5.458], [8.41, 9.022, 7.405], [3.289, 8.158, 5.638], [5.456, 6.79, 6.434], [8.859, 4.939, 11.388], [3.045, 9.826, 7.65], [9.927, 9.384, 6.976], [4.503, 6.684, 10.037], [8.284, 3.799, 7.4], [2.378, 1.65, 10.211], [10.35, 10.413, 13.432], [10.483, 0.13, 6.103], [2.627, 7.558, 17.851], [7.74, 1.018, 5.985], [6.879, 6.454, 7.129], [4.402, 2.863, 6.145], [0.426, 1.409, 6.973], [10.387, 1.323, 11.137], [3.821, 6.833, 6.417], [3.861, 0.31, 5.374], [7.522, 2.634, 11.268], [6.041, 1.803, 15.569], [8.003, 7.577, 6.8], [0.567, 2.962, 7.364], [3.082, 6.84, 7.895], [0.93, 2.313, 10.416], [7.867, 2.301, 6.972], [8.279, 9.181, 8.997], [9.19, 0.723, 5.232], [6.716, 6.516, 8.748], [3.444, 5.372, 5.79], [4.472, 10.071, 8.424], [1.948, 3.514, 6.79], [0.594, 1.518, 15.315], [4.297, 10.397, 9.964], [2.856, 9.693, 6.02], [0.555, 6.097, 12.019], [8.892, 6.967, 13.28], [3.478, 5.827, 9.099], [6.606, 8.262, 10.746], [7.007, 0.378, 15.423], [8.104, 3.951, 8.991], [0.556, 2.949, 8.982], [3.469, 4.04, 6.74], [0.874, 9.302, 11.268], [7.447, 10.14, 6.767], [8.499, 0.826, 14.992], [5.958, 3.073, 11.596], [3.699, 0.601, 12.318], [1.69, 5.038, 11.554], [2.828, 5.054, 12.708], [3.98, 4.497, 8.245], [5.157, 0.792, 7.598], [2.288, 5.423, 10.108], [8.692, 9.863, 11.511], [3.755, 1.135, 10.813], [7.414, 4.981, 6.704], [8.179, 8.71, 10.528], [9.094, 7.386, 10.687], [7.527, 7.198, 18.068], [1.077, 7.531, 17.289], [7.78, 10.627, 18.847], [5.819, 0.569, 19.161], [9.778, 0.611, 18.786], [9.022, 8.7, 18.758], [7.014, 4.03, 16.637], [6.258, 5.744, 18.537], [5.84, 3.376, 19.17], [9.001, 5.755, 18.043], [2.47, 9.917, 22.773], [6.152, 8.585, 19.017], [2.468, 3.233, 21.248], [2.412, 1.7, 16.167], [5.968, 8.482, 21.253], [0.289, 9.523, 17.957], [4.219, 7.079, 20.767], [9.683, 5.365, 15.388], [9.47, 9.913, 22.778], [7.718, 9.601, 20.961], [2.468, 1.857, 22.72], [7.653, 1.979, 17.988], [1.508, 0.695, 17.752], [4.221, 0.568, 22.345], [4.578, 1.063, 13.971], [7.746, 4.109, 18.452], [2.469, 7.108, 22.723], [0.719, 9.6, 20.958], [0.722, 7.08, 20.766], [2.869, 6.017, 18.227], [0.718, 4.351, 20.955], [5.969, 3.234, 21.248], [7.72, 0.566, 22.346], [2.466, 4.666, 22.774], [7.717, 7.081, 20.767], [4.282, 3.454, 17.066], [4.218, 1.83, 20.764], [7.719, 5.817, 22.346], [0.721, 1.829, 20.762], [9.469, 3.233, 21.247], [9.523, 3.356, 19.178], [5.97, 4.662, 22.777], [4.03, 0.74, 17.401], [4.218, 5.817, 22.349], [7.72, 1.829, 20.763], [5.928, 3.965, 15.03], [0.72, 5.816, 22.346], [9.469, 7.104, 22.721], [0.647, 2.296, 18.712], [4.219, 4.351, 20.96], [2.542, 3.295, 19.177], [9.469, 8.483, 21.252], [2.443, 8.744, 19.054], [4.222, 9.603, 20.956], [9.469, 1.853, 22.716], [3.133, 0.326, 15.016], [2.47, 8.484, 21.251], [4.432, 9.656, 18.562], [0.72, 0.568, 22.344], [7.302, 4.959, 14.091], [4.143, 4.562, 18.698], [10.23, 9.669, 16.1], [5.968, 9.911, 22.782], [1.847, 5.462, 15.386], [9.47, 4.664, 22.775], [0.919, 3.519, 17.12], [5.641, 1.968, 17.664], [3.287, 2.929, 14.644], [0.457, 5.442, 16.822], [5.97, 1.851, 22.715], [7.72, 4.351, 20.958], [5.966, 7.102, 22.723], [6.079, 10.247, 14.259], [7.623, 7.216, 16.048], [3.884, 8.272, 17.144], [3.048, 4.708, 14.423], [6.994, 10.199, 16.896], [8.294, 6.227, 14.773], [4.586, 5.376, 14.84], [2.552, 8.376, 13.051], [9.539, 3.093, 13.469]]}, "run_times": ["melt and quench of 2 cells with the learned potential PET-MAD, 64 runs (153 atoms): 1,929 to 5,661 s each on 4 vCPUs (AMD EPYC, Intel Xeon).", "r²SCAN relaxation, 128 runs (153 atoms): 96 to 841 s each on 16 vCPUs (AMD EPYC, Intel Xeon).", "HSE06 single point, 4 runs (153 atoms): 446 to 728 s each on 16 vCPUs (AMD EPYC, Intel Xeon)."]}